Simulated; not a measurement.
{"formula": "Ti3Mn2Al3", "space_group": "Immm", "property": "magnetocrystalline anisotropy and orbital moments", "method": {"name": "r²SCAN with spin–orbit coupling, in the projected form, by second variation, summed by tetrahedra", "program": "dft", "known_error": "On 20 ferromagnetic metals in our tests, given their measured structures and orders, it had the measured easy direction for 16 and the anisotropy constant within a factor of two for 10, but another order can reverse its sign. r²SCAN has no unique form for spins that can tilt. On 60 random magnets with small cells, in the DFT code but with smearing, older PAW data and coarser k-meshes, the spin–orbit part in its multicollinear form, which we trust less, differed from the projected form's by a median of 21%, and had the other sign for 6. In the projected form, second variation came within 10% of self-consistent runs for 56 of the 58 of those that had both."}, "notes": ["The anisotropy is for 0 K, and includes the dipolar energy. We haven't tested the orbital moments against measurements.", "An element's sites are numbered as they come in the structure.", "The remaining notes are on the crystal's structure and ground state.", "r²SCAN can give a metal moments that are too large, or that the real one lacks, and can choose the wrong order."], "caution": "The crystal's structure or ground state is in some doubt; see the notes after the results.", "structure": {"cell": {"a": 3.948, "b": 3.998, "c": 15.534}, "sites": [["Ti", "2a", 0, 0, 0], ["Ti", "4j", 0.5, 0, 0.1302], ["Mn", "4i", 0, 0, 0.247], ["Al", "2c", 0.5, 0.5, 0], ["Al", "4j", 0.5, 0, 0.3659]], "relaxed_in": "r²SCAN", "starting_structure": "a calculated one from the Alexandria database"}, "values": {"anisotropy_constant_MJ_per_m3": 0.058, "anisotropy_energy_meV_per_magnetic_atom": 0.022, "easy_axis": "b", "hard_axis": "c", "direction_is_clear_of_the_k_point_error": true, "spin_magnetisation_T": 0.1, "orbital_moments_μB": {"spins along b": {"Ti1": -0.013, "Ti2": -0.012, "Mn": 0.009}, "spins along a": {"Ti1": -0.006, "Ti2": -0.008, "Mn": 0.01}}}, "ground_state": {"method": "r²SCAN", "program": "dft", "energy_above_hull_meV_per_atom": 37, "magnetic_order": "ferrimagnetic"}, "notes_on_the_results": {"notes": ["In the calculated order, spins are parallel out to 6.31 Å, and opposed in all of the Mn–Mn pairs at 7.67 Å and in all at 7.86 Å. The real crystal's pattern can be another.", "Spin–orbit coupling is added to the collinear state by second variation. In r²SCAN the spin moments within atomic spheres are Ti1 0.57; Ti2 0.79 and −0.58; Mn 3.16 and −3.10; Al2 ±0.04 μB. The magnetic atoms are taken to be those of Mn.", "The easiest direction is b. Spins along a cost 0.0224 meV per magnetic atom more, and along c, the hardest, 0.0483. The barrier between the first two is K = 0.058 MJ/m³, to within about 0.003 from the k-points and how they are summed.", "In meV per magnetic atom, the energy along a less that along b is made of +0.0184 from spin–orbit coupling in second variation with smearing, +0.0016 from removing the smearing and +0.0024 from the dipolar fields between the atoms (without a sample's shape). Half the change in each element's spin–orbit energy is Ti −0.0024, Mn +0.0177, Al +0.0033. That splits what two elements cause together equally between them, and would add up to the first part if second order were exact.", "Orbital moments are means over a site's atoms, projected on orthogonalised (Löwdin) atomic orbitals, in second variation, and positive where parallel to the atom's spin.", "The anisotropy field 2|K|/M would be 1.46 T and the hardness 2.70, but no field, magnetic hardness or energy product is given as a value where μ₀M is under 0.2 T.", "The dipolar part is summed over the spin density of the run without spin–orbit coupling. It leaves out each atom's field on itself, taking an atom to be all the points that lie nearest to it. With touching spheres as the atoms, it would be +0.0027 meV per magnetic atom, in place of +0.0024.", "In its projected form, r²SCAN sees the spin density only along the direction that is being tested, so a tilt of the spins away from that direction has no exchange field.", "The finest k-mesh has 1,344 points. The directions' energies are summed on it by tetrahedra, which have no smearing but converge more slowly with the k-mesh. The density, the spin and orbital moments and the elements' shares have a Gaussian smearing of 0.1 eV. The PAW data and the cutoff, of 528 eV, are the defaults of the DFT code.", "The remaining notes are on the crystal's structure and ground state.", "In its magnetic order, a distortion shifts atoms by up to 0.02 Å, which is averaged out in the structure that is given."]}, "run_times": {"this_property": ["r²SCAN single point (16 atoms, 168 k-points, spin-polarised): 2.9 min on 8 vCPUs (Intel Xeon).", "NumPy and SciPy, dipolar sum over the spin density: 19 s on 8 vCPUs (Intel Xeon).", "r²SCAN single point with force-theorem magnetic anisotropy, continued from the converged state (16 atoms, 168 k-points, 1,344-point k-mesh for the non-self-consistent bands, spin-polarised): 12 min on 8 vCPUs (Intel Xeon).", "Together these used 2.0 vCPU-hours."]}}